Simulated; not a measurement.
{"formula": "Ir3Pt", "space_group": "P4/mmm", "property": "Mössbauer parameters", "of": {"nucleus": "193Ir"}, "method": {"name": "r²SCAN", "program": "dft", "known_error": "These runs use's own PAW data, which differ from the ground state's."}, "notes": ["Spin–orbit coupling is left out, which can move the gradients at and beside Ir and Pt. In our tests it moved some heavy elements' by next to nothing, and Bi's in Bi₂Se₃ by over half."], "caution": "Some of these results are doubtful; see the notes after them.", "values": {"sites": {"Ir1": {"isomer_shift_mm_per_s": 0.14, "quadrupole_splitting_mm_per_s": -0.76, "Vzz_1e21_V_per_m2": -4.91, "asymmetry": 0, "Vzz_axis": "along c"}, "Ir2": {"isomer_shift_mm_per_s": -0.22, "quadrupole_splitting_mm_per_s": 0.27, "Vzz_1e21_V_per_m2": 1.77, "asymmetry": 0, "Vzz_axis": "along c"}}, "mean_isomer_shift_mm_per_s": -0.1}, "structure": {"cell": {"a": 2.73, "c": 7.77}, "sites": [["Ir", "1a", 0, 0, 0], ["Ir", "2h", 0.5, 0.5, 0.2412], ["Pt", "1b", 0, 0, 0.5]], "relaxed_in": "r²SCAN", "starting_structure": "a calculated one from the Alexandria database"}, "ground_state": {"method": "r²SCAN", "program": "dft", "energy_above_hull_meV_per_atom": 40, "magnetic_order": "none"}, "notes_on_the_results": {"notes": ["The parameters are for atoms at rest. Velocities are for the γ ray of 73 keV. The splitting has the sign of eQVzz, for the ground level's tabulated quadrupole moment Q of +751 mb (Stone, IAEA, INDC(NDS)-0833, 2021). A site's number counts its element's sites in the structure's order.", "At Ir2, a coarser mesh of k-points changes the quadrupole splitting by 0.02 mm/s.", "By Löwdin's projections in the DFT code, Ir1's d orbitals hold 7.81 electrons, and dxy + dx²−y² − (dxz + dyz)/2 − dz² is −0.01, with z along the axis of Vzz; Ir2's d orbitals hold 7.90 electrons, and dxy + dx²−y² − (dxz + dyz)/2 − dz² is −0.01, with z along the axis of Vzz. These counts move charge from anions to cations, so they compare only between sites with like neighbours, and to about 0.03 electron. A positive imbalance makes Vzz more positive, but uneven p orbitals, which aren't counted, often outweigh it.", "The isomer shift is against Ir metal, from the density at the nucleus by a straight line that is fitted to the measured shifts of 7 sites. So few sites make the known error itself unsure, and five of them are complex ions, which we calculated in salts of our own choice."]}, "run_times": {"this_property": ["r²SCAN single point with electric field gradients (4 atoms, 16,820 k-points): 2.4 min on 4 vCPUs (Intel Xeon).", "r²SCAN single point with electric field gradients on a coarser k-mesh as a check (4 atoms, 6,776 k-points): 36 s on 4 vCPUs (Intel Xeon).", "r²SCAN single point (4 atoms, 3,468 k-points): 18 s on 4 vCPUs (AMD EPYC).", "Together these used 13 vCPU-minutes."]}}